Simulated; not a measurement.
{"formula": "Rb2Te", "space_group": "P6_3/mmc", "property": "infrared spectrum", "method": {"name": "r²SCAN+rVV10, from the harmonic vibrations at Γ and the Born charges, with the response to a field in r²SCAN", "program": "dft", "known_error": "In our tests of r²SCAN on 200 measured infrared and Raman lines of 41 crystals, half of the frequencies were within 1.6% and nine in ten within 7%, soft ones worst, but no intensity was compared with a measurement."}, "notes": ["By symmetry, the optical modes are 2E2g, seen in Raman spectra alone; 2A2u + 2E1u, seen in infrared spectra alone; and 2B1g + B2u + E2u, seen in neither.", "Only a few kinds of bond are examined in naming a mode's motion, so it may also stretch others.", "The lines are at their harmonic, transverse frequencies. Stability away from Γ wasn't calculated. Intensities are areas, averaged over directions and for a mole of the formula as it's written. A relative one has the largest as 100, and is null where symmetry forbids the line. Brackets give the direction of the field that is absorbed. Only the main shares of the kinetic energy are given.", "The values leave out spin–orbit coupling.", "The remaining notes are on the crystal's structure and ground state.", "A real form can lie above another if it is made at high pressure or temperature. DFT can also misrank two forms, as r²SCAN puts rutile above anatase, and hcp Co above bcc.", "The gap in r²SCAN+rVV10 is typically 20 to 30% too narrow, by our tests.", "With spin–orbit coupling a gap in r²SCAN+rVV10 is usually too narrow, so it needn't be nearer the real one than the gap without."], "caution": "Some of these results are doubtful; see the notes after them.", "structure": {"cell": {"a": 6.056, "c": 7.795}, "sites": [["Rb", "2a", 0, 0, 0], ["Rb", "2c", "1/3", "2/3", 0.25], ["Te", "2d", "1/3", "2/3", 0.75]], "relaxed_in": "r²SCAN+rVV10", "starting_structure": "a calculated one from the Materials Project"}, "values": {"infrared_active_lines": 4, "strongest_line_cm-1": 59, "its_intensity_km_per_mol": 69.0, "total_intensity_km_per_mol": 188, "highest_polar_longitudinal_frequency_cm-1": 130, "lines": [{"frequency_cm-1": 42, "symmetry": "E2u", "relative_intensity": null, "raman_active": false, "kinetic_energy": "Rb 100%"}, {"frequency_cm-1": 49, "symmetry": "A2u (∥ c)", "relative_intensity": 8, "raman_active": false, "kinetic_energy": "Rb 96%"}, {"frequency_cm-1": 50, "symmetry": "E2g", "relative_intensity": null, "raman_active": true, "kinetic_energy": "Te 64%, Rb 36%"}, {"frequency_cm-1": 52, "symmetry": "B1g", "relative_intensity": null, "raman_active": false, "kinetic_energy": "Rb 86%"}, {"frequency_cm-1": 52, "symmetry": "A2u (∥ c)", "relative_intensity": 77, "raman_active": false, "kinetic_energy": "Te 53%, Rb 47%", "motion": "stretches Rb–Te"}, {"frequency_cm-1": 59, "symmetry": "E1u (⊥ c)", "relative_intensity": 100, "raman_active": false, "kinetic_energy": "Rb 76%, Te 24%", "motion": "stretches Rb–Te"}, {"frequency_cm-1": 67, "symmetry": "B1g", "relative_intensity": null, "raman_active": false, "kinetic_energy": "Te 86%", "motion": "stretches Rb–Te"}, {"frequency_cm-1": 83, "symmetry": "B2u", "relative_intensity": null, "raman_active": false, "kinetic_energy": "Rb 100%"}, {"frequency_cm-1": 112, "symmetry": "E2g", "relative_intensity": null, "raman_active": true, "kinetic_energy": "Rb 64%, Te 36%", "motion": "stretches Rb–Te"}, {"frequency_cm-1": 112, "symmetry": "E1u (⊥ c)", "relative_intensity": 88, "raman_active": false, "kinetic_energy": "Rb 67%, Te 33%"}]}, "ground_state": {"method": "r²SCAN+rVV10", "program": "dft", "energy_above_hull_meV_per_atom": 10, "magnetic_order": "none"}, "notes_on_the_results": {"notes": ["The second strongest line, at 112 cm⁻¹, is 88% as strong as the strongest, so a small error could make them change places.", "The Born charges, as means over directions and each element's atoms, are 1.08 for Rb and −2.16 for Te.", "The remaining notes are on the crystal's structure and ground state.", "The crystal lies 10 meV per atom above another structure of this formula, one from the Materials Project in space group Pnma."]}, "run_times": {"this_property": ["r²SCAN+rVV10 finite-difference Γ-point phonons with their ground state (6 atoms, 100 k-points): 29 s on 16 vCPUs (Intel Xeon).", "r²SCAN DFPT permittivity and Born charges with their ground state (6 atoms, 100 k-points, further k-points of its own for the field's response): 95 s on 4 vCPUs (Intel Xeon).", "Together these used 14 vCPU-minutes."]}}